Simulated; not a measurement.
{"formula": "Y2CoAl3", "space_group": "P6_3/mmc", "property": "electric field gradients and quadrupole couplings", "method": {"name": "r²SCAN", "program": "dft", "known_error": "In our tests on 74 crystals, none a known magnet or with a U, 83 quadrupole couplings lay typically 10% from the measured ones, but small ones can be far off, and in four salts with nearly degenerate d orbitals Fe's Mössbauer splittings were mostly 1.6 to 3 times too large."}, "notes": ["The gradients are for atoms at rest. Vzz is the tensor's principal value of largest size. A coupling is the size of eQVzz/h, for the isotope's tabulated quadrupole moment Q (Stone, IAEA, INDC(NDS)-0833, 2021).", "The remaining notes are on the crystal's structure and ground state.", "r²SCAN puts the magnetic metals Cr, Fe and Co too low in energy beside many of their compounds, so one that has been made can seem unstable, most of all where that element is among its competing phases.", "r²SCAN can give a metal moments that are too large, or that the real one lacks, and can choose the wrong order."], "caution": "Some of these results are doubtful; see the notes after them.", "structure": {"cell": {"a": 5.485, "c": 8.694}, "sites": [["Y", "4f", "1/3", "2/3", 0.059], ["Co", "2a", 0, 0, 0], ["Al", "6h", 0.8367, 0.6734, 0.25]], "relaxed_in": "r²SCAN", "starting_structure": "a calculated one from the Alexandria database"}, "values": {"sites": {"Y": {"Vzz_1e21_V_per_m2": 3.76, "asymmetry": 0.18}, "Co": {"Vzz_1e21_V_per_m2": 2.71, "asymmetry": 0.93, "isotope": "59Co", "quadrupole_coupling_size_MHz": 27.6, "highest_NQR_line_MHz": 5.36}, "Al": {"Vzz_1e21_V_per_m2": -1.74, "asymmetry": 0.61, "Vzz_axis": "along c", "isotope": "27Al", "quadrupole_coupling_size_MHz": 6.18, "highest_NQR_line_MHz": 1.75}}}, "ground_state": {"method": "r²SCAN", "program": "dft", "energy_above_hull_meV_per_atom": 12, "magnetic_order": "antiferromagnetic"}, "notes_on_the_results": {"notes": ["By Löwdin's projections, Al's p orbital along the axis of Vzz holds 0.97 electrons, and the two across it 0.76 each on average. These counts move charge from anions to cations, so they compare only between sites with like neighbours, and to about 0.03 electron. In our tests such counts followed large changes of a gradient, but not always those of about 10%.", "At Y and Co, a coarser mesh of k-points may change the gradient by up to a quarter, or by 0.04 × 10²¹ V/m² where it is small.", "The gradients are those of the magnetic state, whose order, uneven filling of the orbitals or slight distortion can give a site a gradient or an asymmetry that the structure's symmetry forbids. Where it makes a site's atoms differ, the largest is given. Vzz runs from −1.74 to −1.64 at Al. An NQR line leaves out the hyperfine field of that order, which would split it.", "Where the asymmetry is near 1, Vzz's sign and axis say little.", "The remaining notes are on the crystal's structure and ground state.", "A non-collinear magnetic order, of which none was calculated, is likely to be lower.", "In its magnetic order, a distortion strains the crystal by up to 0.3%, which is averaged out in the structure that is given."]}, "run_times": {"this_property": ["r²SCAN single point with electric field gradients, 2 runs (24 atoms, spin-polarised): 31 s (224 k-points) and 77 s (432 k-points) on 16 vCPUs (AMD EPYC).", "r²SCAN single point (24 atoms, 300 k-points, spin-polarised): 66 s on 16 vCPUs (AMD EPYC).", "Together these used 46 vCPU-minutes."]}}